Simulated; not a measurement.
{"formula": "BaCu3InS4", "space_group": "Ama2", "property": "core-level binding energy in X-ray photoemission", "of": {"line": "In 3d5/2"}, "method": {"name": "HSE06 without the valence electrons' spin–orbit coupling, with a core electron taken out of one atom in a supercell of 54 atoms, and the valence electrons relaxed (ΔSCF)", "program": "dft", "known_error": "In our tests without moments, this calculation in HSE06 put 15 measured lines of elements past Ti too low by 0.4 to 2.8 eV, so only differences between one element's crystals should be set against measurements."}, "notes": ["The hole leaves the supercell charged. The DFT code adds 0.28 eV for its periodic images, with the electrons' permittivity of 7.1 to 7.2 that it gives in r²SCAN.", "Counted from the valence band's top, an energy tells as much of that top as of the atom's charge, and a spectrum that is counted from the Fermi level would lie higher.", "The energies are the calculation's own, with no measured line to set their scale. In the supercell, the DFT code's search for a lower state of the electrons was off. Satellites, vibrations and surfaces are left out.", "The remaining notes are on the crystal's structure and ground state.", "r²SCAN puts Cu's and Ag's filled d levels too high, so such a compound's gap is typically 0.6 to 1.1 eV too narrow, and can close."], "structure": {"cell": {"a": 10.557, "b": 10.763, "c": 6.684}, "sites": [["Ba", "4a", 0, 0, 0], ["Cu", "4b", 0.25, 0.1126, 0.2976], ["Cu", "8c", 0.1234, 0.2136, 0.5879], ["In", "4b", 0.25, 0.3653, 0.0888], ["S", "4b", 0.25, 0.0754, 0.7508], ["S", "4b", 0.25, 0.4056, 0.7296], ["S", "8c", 0.0738, 0.248, 0.2547]], "relaxed_in": "r²SCAN", "starting_structure": "a calculated one from the Open Quantum Materials Database"}, "values": {"binding_energy_from_the_valence_band_top_eV": 441.73, "counted_from": "the valence band's top"}, "ground_state": {"method": "r²SCAN", "program": "dft", "energy_above_hull_meV_per_atom": 12, "magnetic_order": "none"}, "notes_on_the_results": {"notes": ["The same calculation in plain r²SCAN gives 444.64 eV. Part of that difference is the core's own, and alike in all of the element's crystals."]}, "run_times": {"this_property": ["HSE06 single point (18 atoms, 18 k-points): 43 s on 16 vCPUs (AMD EPYC).", "r²SCAN DFPT permittivity and Born charges with their ground state (18 atoms, 96 k-points, further k-points of its own for the field's response): 2.3 min on 16 vCPUs (AMD EPYC).", "pydefect, image-charge correction: 1 s on 4 vCPUs (Intel Xeon).", "HSE06 ΔSCF core-level binding energy from a ground state and a spin-polarised core-hole run (54 atoms, 6 k-points): 40 min on 32 vCPUs (AMD EPYC).", "r²SCAN single point (18 atoms, 18 k-points): 14 s on 4 vCPUs (AMD EPYC).", "r²SCAN ΔSCF core-level binding energy from a ground state and a spin-polarised core-hole run (54 atoms, 6 k-points): 2.3 min on 16 vCPUs (AMD EPYC).", "Together these used 23 vCPU-hours."]}}